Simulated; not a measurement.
{"formula": "LaV0.5Y0.5O3", "space_group": "Pnma", "property": "random alloy", "of": {"alloy": "LaV1-xYxO3", "x": 0.5}, "method": {"name": "r²SCAN+U (U = 1 eV on V) on a special quasirandom cell of 80 atoms, at 0 K and without the entropy of mixing; the gap is HSE06's without spin–orbit coupling, from that cell's highest filled level to its lowest empty one", "program": "The DFT code, and icet 4.0 for the arrangement", "known_error": "In our tests on seven magnetic oxides of Ti or V, HSE06's gap was 0.9 to 2.2 eV wider than the measured one."}, "notes": ["The gap is that of one small arrangement, whose outermost levels may lie on a few atoms, so it can differ in a larger cell.", "r²SCAN+U can choose the wrong magnetic order for an end member, or give one to a crystal that really has none.", "The distances are means over each shared site's 6 nearest atoms."], "values": {"band_gap_eV": 2.87, "mixing_energy_meV_per_atom": 38.1, "interaction_parameter_eV_per_shared_site": 0.762, "formation_energy_eV_per_atom": -3.52, "net_spin_moment_μB_per_atom": 0.0, "mean_sizes_of_spin_moments_in_atomic_spheres_μB": {"V": 1.5}, "density_g_per_cm3": 6.21, "volume_Å3_per_atom": 13.73, "volume_above_vegards_law_percent": 0.6, "mean_nearest_neighbour_distances_Å": {"V–O": 2.06, "Y–O": 2.23}}, "structure": {"cell": {"a": 5.844, "b": 8.233, "c": 5.708}, "sites": [["La", "4c", 0.0461, 0.25, 0.4878], [{"V": 0.5, "Y": 0.5}, "4a", 0, 0, 0], ["O", "4c", 0.4614, 0.25, 0.6052], ["O", "8d", 0.2062, 0.5561, 0.7018]], "relaxed_in": "r²SCAN+U", "starting_structure": "one between the relaxed LaVO3 and LaYO3, both begun in the structure of LaVO3, which is a measured one from the Crystallography Open Database"}, "ground_state": {"method": "r²SCAN+U", "program": "dft", "energy_above_hull_meV_per_atom": 45}, "notes_on_the_results": {"notes": ["LaYO3 keeps this space group, but differs much from LaVO3 in its atoms' places or its cell's shape, and the mixing energy and Vegard's law are taken from that form.", "Among measured and predicted phases the hull is of LaVO3 (Pnma), La2O3 (P-3m1) and Y2O3 (Ia-3), and lies 7 meV per atom below those end members.", "The cell's spins were started in the antiferromagnetic order that was found for LaVO3, with its ions' orbitals filled as in the end members. No other start was tried, so a lower state may exist, and a real alloy's spins may be disordered. The mixing energy is taken from each end member's own lowest state, which for LaYO3 has no moments.", "The structure is the supercell's average, in LaVO3's symmetry, and the atoms lie up to 0.37 Å from its sites. A learned potential took the relaxation's first steps, and DFT finished it.", "The formation energy is relative to double hcp La, V's fitted energy, hcp Y (ferromagnetic in r²SCAN, unlike the real metal; the moments lower that metal by about 40 meV per Y atom) and O₂'s fitted energy."]}, "run_times": {"this_property": ["r²SCAN+U single point, 10 runs (20 atoms): from 9 s (36 k-points, light settings) to 75 s (36 k-points, spin-polarised) on 4 vCPUs, summing to 5.2 min.", "r²SCAN+U single point, 18 runs (spin-polarised): from 11 s (20 atoms, 36 k-points, light settings) to 13 min (80 atoms, 48 k-points) on 16 vCPUs, summing to 19 min.", "r²SCAN+U search for the lowest filling of the orbitals, 3 runs (20 atoms, spin-polarised, light settings): from 95 s (12 k-points) to 5.2 min (18 k-points) on 4 vCPUs, summing to 8.9 min.", "r²SCAN+U relaxation, 4 runs (20 atoms, 36 k-points, spin-polarised): from 51 s (5 steps) to 4.1 min (14 steps) on 4 vCPUs (Intel Xeon), summing to 7.8 min.", "r²SCAN+U relaxation, 2 runs (20 atoms, 150 k-points, spin-polarised, 2 steps): 4 to 8 s each on one H100 GPU.", "r²SCAN+U relaxation (80 atoms, 12 k-points, spin-polarised, 4 steps): 5.8 min on 16 vCPUs (AMD EPYC).", "r²SCAN+U single point with band energies, 3 runs (spin-polarised): from 49 s (20 atoms, 150 k-points, bands at 144 k-points) to 18 min (80 atoms, 48 k-points, bands at 49 k-points) on 16 vCPUs, summing to 36 min.", "r²SCAN+U single point with band energies, 2 runs (20 atoms, 150 k-points, spin-polarised): 47 s (bands at 30 k-points) and 94 s (bands at 52 k-points) on 4 vCPUs.", "The learned potential PET-MAD, first guess at the structure, which DFT may not use (20 atoms): 13 s on 4 vCPUs (AMD EPYC).", "r²SCAN single point, 3 runs (20 atoms): from 21 s (36 k-points, spin-polarised) to 25 s (144 k-points) on 4 vCPUs (AMD EPYC), summing to 70 s.", "r²SCAN relaxation, 2 runs (20 atoms, 6 steps): 9 s (24 k-points) and 14 s (36 k-points) on 16 vCPUs (AMD EPYC).", "r²SCAN single point with band energies, 3 runs (20 atoms, 144 k-points): from 10 s (bands at 15 k-points) to 19 s (bands at 36 k-points) on 16 vCPUs, summing to 43 s.", "The learned potential PET-OMat, relaxations of the shaken end members, with the choice of their supercell (80 atoms): 38 s on 4 vCPUs (Intel Xeon).", "icet and the learned potential PET-OMat, search for a special quasirandom structure, and its relaxation to start DFT from (80 atoms): 42 s on 4 vCPUs (Intel Xeon).", "r²SCAN+U relaxation, unconverged (80 atoms, 12 k-points, spin-polarised, 6 steps): 11 min on 16 vCPUs (AMD EPYC).", "HSE06 single point with band energies (80 atoms, 4 k-points, bands at 2 k-points, spin-polarised): 7.6 min on 32 vCPUs (AMD EPYC).", "Together these used 25 vCPU-hours and 13 s of an H100.", "Its runs, timed or not, include those on its pure end members."]}}